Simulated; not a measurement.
{"formula": "CrPd14Ge", "space_group": "P4/mmm", "property": "relaxed structure and formation energy", "method": {"name": "r²SCAN", "program": "dft", "known_error": "On magnetic metals in our tests, it missed measured formation enthalpies by 0.08 eV per atom and volumes by 2% on average. Its competing phases and elements may have used any of our builds. Put on one zero, their energies agreed within 0.13 meV per atom in nine of ten, but about one magnetic run in fifty ended in another state."}, "notes": ["A learned potential took the relaxation's first steps, and DFT finished it. No distortion of lower symmetry was looked for, except any that an order of spins or orbitals brings, so the crystal may be unstable against one.", "The hull is built from a list of measured and predicted phases of these elements, in the same method. Most of those were relaxed by a learned potential and then loosely by DFT, which in a few left the potential's cell as it was.", "In our tests the cohesive energies of 22 transition metals missed by 0.4 eV per atom on average, and a compound carries its elements' errors in proportion.", "The states at the Fermi level are averaged over about 0.1 eV.", "A label such as Pd1 counts that element's sites, in the structure's order.", "Our list of phases has no other structure of this formula, so none was compared.", "r²SCAN puts the magnetic metals Cr, Fe and Co too low in energy beside many of their compounds, so one that has been made can seem unstable, most of all where that element is among its competing phases. In our tests, the formation energies of CoSb, Co₂P, Zr₂Co, HfCo₂, FeGe, FeSi and Cr₃Si lay about 0.1 to 0.2 eV per atom above measured ones, but those of Pt's alloys with Cr or Fe (CrPt₃, FePt, FePt₃ and Fe₃Pt) lay about as far below.", "r²SCAN can give a metal moments that are too large, or that the real one lacks, and can choose the wrong order."], "structure": {"cell": {"a": 5.545, "c": 7.709}, "sites": [["Cr", "1a", 0, 0, 0], ["Pd", "1b", 0, 0, 0.5], ["Pd", "1d", 0.5, 0.5, 0.5], ["Pd", "2e", 0, 0.5, 0.5], ["Pd", "2f", 0, 0.5, 0], ["Pd", "8r", 0.2507, 0.2507, 0.2435], ["Ge", "1c", 0.5, 0.5, 0]], "relaxed_in": "r²SCAN", "before_relaxation": {"source": "a calculated one from the Alexandria database", "space_group": "P4/mmm", "cell": {"a": 5.604, "c": 7.74}, "sites": [["Cr", "1a", 0, 0, 0], ["Pd", "1b", 0, 0, 0.5], ["Pd", "1d", 0.5, 0.5, 0.5], ["Pd", "2e", 0, 0.5, 0.5], ["Pd", "2f", 0, 0.5, 0], ["Pd", "8r", 0.2499, 0.2499, 0.2431], ["Ge", "1c", 0.5, 0.5, 0]]}}, "values": {"formation_energy_eV_per_atom": -0.127, "energy_above_hull_meV_per_atom": 34, "cohesive_energy_eV_per_atom": 4.17, "band_gap_eV": 0.0, "states_at_fermi_level_per_eV_per_atom": 1.25, "unenhanced_sommerfeld_coefficient_mJ_per_K2_per_mol_of_atoms": 2.95, "density_g_per_cm3": 11.31, "volume_Å3_per_atom": 14.81, "magnetic_order": "ferromagnetic", "kind_of_order_is_decided_in_this_method": true, "net_moment_μB_per_formula_unit": 3.07, "dimensions_of_bonding": 3, "is_polar": false, "nearest_neighbours_Å": {"Pd–Ge": 2.71, "Pd–Pd": 2.71, "Cr–Pd": 2.72}, "neighbours": {"Cr": "12 Pd (8 at 2.72 and 4 at 2.77 Å) [cuboctahedron]", "Pd1, Pd2 and Pd3": "12 Pd at 2.77 to 2.79 Å [cuboctahedron]", "Pd4": "8 Pd at 2.71 Å, 2 Cr at 2.77 Å and 2 Ge at 2.77 Å [cuboctahedron]", "Pd5": "1 Ge at 2.71 Å, 10 Pd at 2.71 to 2.79 Å and 1 Cr at 2.72 Å [cuboctahedron]", "Ge": "12 Pd (8 at 2.71 and 4 at 2.77 Å) [cuboctahedron]"}, "shortest_distances_of_other_pairs_Å": {"Cr–Ge": 3.92}, "lowest_mixture_of_other_formulas": [{"formula": "CrPd8", "space_group": "I4/mmm", "share_of_atoms": 0.562, "formation_energy_eV_per_atom": -0.078, "structure_is_from": "OQMD"}, {"formula": "Pd5Ge", "space_group": "C2/m", "share_of_atoms": 0.375, "formation_energy_eV_per_atom": -0.31, "structure_is_from": "the Materials Project"}, {"formula": "Pd", "share_of_atoms": 0.062}], "energy_above_that_mixture_meV_per_atom": 34}, "notes_on_the_results": {"notes": ["The formation energy is relative to antiferromagnetic bcc Cr, fcc Pd (ferromagnetic in r²SCAN, unlike the real metal; the moments lower that metal by about 10 meV per Pd atom) and diamond Ge."]}, "run_times": {"relaxation_and_ground_state": ["The learned potential PET-OMat, first guess at the structure, which DFT may not use (16 atoms): 7 s on 4 vCPUs (Intel Xeon).", "r²SCAN single point, 3 runs (16 atoms, spin-polarised): from 19 s (36 k-points) to 82 s (200 k-points, light settings) on 4 vCPUs (Intel Xeon), summing to 2.2 min.", "r²SCAN single point, 12 runs (spin-polarised): from 12 s (16 atoms, 256 k-points, light settings) to 3.6 min (32 atoms, 432 k-points) on 16 vCPUs (Intel Xeon), summing to 14 min.", "r²SCAN relaxation, 2 runs (spin-polarised): 55 s (16 atoms, 150 k-points, 5 steps) and 4.8 min (32 atoms, 432 k-points, 4 steps) on 16 vCPUs (Intel Xeon).", "r²SCAN single point with band energies (16 atoms, 864 k-points, bands at 100 k-points, spin-polarised): 64 s on 16 vCPUs (Intel Xeon).", "Together these used 5.8 vCPU-hours."]}}